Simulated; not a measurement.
{"formula": "Rb2PaI4Br2", "space_group": "C2/m", "property": "refractive index and optical absorption", "method": {"name": "r²SCAN+rVV10 by independent particles, moved to HSE06's gap, without excitons, local fields, phonons or spin–orbit coupling", "program": "dft", "known_error": "We have no test on magnets, and in our tests on 54 other crystals with direct gaps over 1.2 eV, it missed the refractive index measured below the gap by 3% on average."}, "notes": ["Spin–orbit coupling, which is left out, splits a partly filled f shell, and may change the gap and this spectrum markedly.", "The onsets share the error of HSE06's gap. We have no test on such magnets, and in our tests on four magnetic dioxides of actinides HSE06 missed the measured gap by 0.3 eV on average.", "The remaining notes are on the crystal's structure and ground state.", "Few compounds of Pa have been made, so a missing competing phase is likelier than usual.", "A partly filled 5f shell has several states in r²SCAN, and a calculation can end in one that is up to 0.1 eV per atom above the lowest, with another gap and another ranking of the magnetic orders.", "r²SCAN puts the filled 5f levels of protactinium too high and the empty ones too low, so the real gap may be much wider than r²SCAN's, as it was by 1.5 to 2 eV in our tests of three dioxides.", "With spin–orbit coupling a gap in r²SCAN+rVV10 is usually too narrow, so it needn't be nearer the real one than the gap without.", "r²SCAN+rVV10 can choose the wrong magnetic order, or give one to a crystal that really has none."], "caution": "Some of these results are doubtful; see the notes after them.", "values": {"refractive_index_at_long_wavelengths": 1.82, "electronic_permittivity": 3.32, "refractive_index_at_589_nm": 1.86, "refractive_index_at_589_nm_by_polarisation": {"nearly perpendicular to the bc plane": 1.83, "along b": 1.88, "at 7° from c": 1.88}, "birefringence_at_long_wavelengths": 0.044, "birefringence_at_589_nm": 0.05, "abbe_number": 31, "onset_of_direct_absorption_at_1_per_μm_eV": 4.25, "onset_above_band_gap_eV": 0.98, "onset_of_direct_absorption_at_10_per_μm_eV": 5.39, "direct_absorption_at_589_nm_per_μm": 0, "efficiency_of_an_ideal_solar_cell_0.5_μm_thick_by_direct_absorption_percent": 0.0}, "structure": {"cell": {"a": 13.688, "b": 8.317, "c": 8.442, "beta": 128.54}, "sites": [["Rb", "4i", 0.2486, 0, 0.7736], ["Pa", "2a", 0, 0, 0], ["I", "8j", 0.0384, 0.2556, 0.2909], ["Br", "4i", 0.2533, 0, 0.1886]], "relaxed_in": "r²SCAN+rVV10", "starting_structure": "a calculated one from the Alexandria database"}, "ground_state": {"method": "r²SCAN+rVV10", "program": "dft", "energy_above_hull_meV_per_atom": 6, "magnetic_order": "antiferromagnetic", "kind_of_order_is_decided_in_this_method": false}, "notes_on_the_results": {"notes": ["Every transition is moved up by 2.09 eV, which makes the least direct gap 3.27 eV, as in HSE06. That is also its band gap.", "The transition across r²SCAN+rVV10's least direct gap is forbidden or nearly so: its Kane energy 2|p|²/m is under 0.01 eV. No transition at that point up to 3.0 eV higher has a mean Kane energy of 1 eV.", "Direct absorption that is under 1 per μm, but can still matter in a thick piece, begins at the least direct gap of 3.27 eV.", "Some polarisation reaches 1 per μm at 4.17 eV, and each has done so by 4.51 eV. But they don't all reach it at once until 5.14 eV.", "Up to 10 eV, the mean ε₂, smoothed by 0.1 eV, has peaks of 0.21 at 4.6 eV, 3.6 at 7.1 eV and 5.9 at 9.5 eV.", "The shift exceeds the gap that it corrects, so the strength of the absorption near the edge is uncertain. Where that absorption is strong, the index is uncertain too, even at long wavelengths. In a magnet one shift for all transitions is crude, and those within an ion's own shell, which colour many such crystals, are missing. With Pa, spin–orbit coupling could lower the edge by anything from almost nothing to about 1.2 eV, and no value from this spectrum is corrected for that. If p, d or f levels of Pa and I form a band edge, spin–orbit coupling mixes them, which can brighten a weak or forbidden transition, though not one that parity forbids, and can shrink the spread between polarisations. r²SCAN+rVV10 misplaces the f levels of Pa, so the transitions from or to them are unreliable.", "The remaining notes are on the crystal's structure and ground state.", "The ground state's moments on protactinium are the spins alone, without the orbital moments that spin–orbit coupling brings. The real moments on protactinium, and their order, may be quite different, or they may vanish.", "The magnetic order is undecided, since the lowest states are too close to rank with confidence. The spins lie 8.0 Å or more apart and hardly couple, so they would be paramagnetic at all but the lowest temperatures.", "The gap depends on the order: in r²SCAN+rVV10 and on the same k-points, another state, with a net moment of 1.0 μB per formula unit, has a gap that is 0.07 eV narrower."]}, "run_times": {"this_property": ["HSE06 single point with band energies, 2 runs (18 atoms, 12 k-points, bands at 6 k-points, spin-polarised): 11 to 25 min each on 32 vCPUs (Intel Xeon).", "PBEsol+U single point, 2 runs (18 atoms, 4 k-points, spin-polarised): 26 to 59 s each on 4 vCPUs (Intel Xeon).", "PBEsol+U search for the lowest filling of the orbitals (18 atoms, 4 k-points, spin-polarised, light settings): 41 s on 4 vCPUs (Intel Xeon).", "r²SCAN+rVV10 single point with independent-particle optics, 2 runs (18 atoms, 64 k-points, spin-polarised): 3.2 min (1 k-point for the optics, 57 empty bands) and 92 min (148 empty bands, k·p interpolation between the k-points) on 16 vCPUs (Intel Xeon).", "Together these used 44 vCPU-hours."]}}